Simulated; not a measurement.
{"formula": "BaSrYNbO6", "space_group": "P222", "property": "band gap", "method": {"name": "HSE06, without phonons or spin–orbit coupling, but for the values that name the coupling", "program": "dft"}, "structure": {"cell": {"a": 8.38, "b": 8.38, "c": 8.344}, "sites": [["Ba", "1a", 0, 0, 0], ["Ba", "1b", 0.5, 0, 0], ["Ba", "1d", 0, 0, 0.5], ["Ba", "1h", 0.5, 0.5, 0.5], ["Sr", "1c", 0, 0.5, 0], ["Sr", "1e", 0.5, 0.5, 0], ["Sr", "1f", 0.5, 0, 0.5], ["Sr", "1g", 0, 0.5, 0.5], ["Y", "4u", 0.2507, 0.2516, 0.2505], ["Nb", "4u", 0.2497, 0.254, 0.7486], ["O", "4u", 0.0141, 0.2406, 0.7199], ["O", "4u", 0.2309, 0.4868, 0.7115], ["O", "4u", 0.2188, 0.2834, 0.9853], ["O", "4u", 0.2608, 0.0158, 0.7763], ["O", "4u", 0.2878, 0.2194, 0.515], ["O", "4u", 0.485, 0.2758, 0.7845]], "relaxed_in": "r²SCAN", "starting_structure": "a calculated one from the Materials Project"}, "values": {"band_gap_eV": 4.58, "gap_type": "direct", "valence_top_at": "Γ", "conduction_bottom_at": "Γ", "least_direct_gap_eV": 4.58, "band_gap_with_spin_orbit_eV": 4.57}, "ground_state": {"method": "r²SCAN", "program": "dft", "energy_above_hull_meV_per_atom": 14, "band_gap_eV": 3.59, "magnetic_order": "none"}, "notes_on_the_results": {"notes": ["The gap with spin–orbit coupling is HSE06's, less the 0.01 eV that the coupling takes from the gap in r²SCAN on this structure."], "on_the_method": {"known_error": "In our tests on 35 oxides of early transition metals to which it gave over 4 eV, HSE06's gap was always wider than the measured one, mostly an edge of absorption, by 1.0 eV on average."}}, "run_times": {"this_property": ["HSE06 single point with band energies (40 atoms, 3×3×3 k-mesh, bands at 7 k-points): 41 s on 32 vCPUs (AMD EPYC).", "r²SCAN+SOC single point with band energies (40 atoms, 3×3×3 k-mesh, with a search for the band edges over many further k-points): 4.4 min on 16 vCPUs (AMD EPYC).", "Together these used 93 vCPU-minutes.", "Of these, the runs added for a study of the band edges with spin–orbit coupling (methods run: r²SCAN+SOC) used 71 vCPU-minutes.", "A calculation may also rest on runs that weren't added for it."]}}